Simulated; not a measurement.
{"formula": "Mg2MnN3", "space_group": "Cmc2_1", "property": "magnetic ground state among collinear orders", "method": {"name": "r²SCAN", "program": "dft", "known_error": "On insulators without a U in our tests, it told rightly whether a magnet has a net moment or is an antiferromagnet in 124 of 135, missed measured ordered moments by 0.4 μB on average, and gave an order to 9 of 22 that really have none. Its competing phases and elements may have used any of our builds. Put on one zero, their energies agreed within 0.13 meV per atom in nine of ten, but about one magnetic run in fifty ended in another state."}, "notes": ["The moments are spins alone, and a site's is that within a sphere whose radius is about 0.4 of its atom's shortest bond.", "A label such as N1 counts that element's sites, in the structure's order."], "caution": "Some of these results are doubtful; see the notes after them.", "structure": {"cell": {"a": 9.894, "b": 5.77, "c": 4.913}, "sites": [["Mg", "8b", 0.1635, 0.1692, 0], ["Mn", "4a", 0, 0.3344, 0.4911], ["N", "4a", 0, 0.372, 0.1222], ["N", "8b", 0.1478, 0.1852, 0.5686]], "relaxed_in": "r²SCAN", "starting_structure": "a calculated one from the Materials Project"}, "values": {"magnetic_order": "antiferromagnetic", "kind_of_order_is_decided_in_this_method": false, "net_moment_μB_per_formula_unit": 0.0, "site_moments_μB": {"Mn": [1.62, -1.62], "N1": [0.05, -0.05]}, "list_of_orders": [{"order": "the ground state's order (spins opposed in none of the Mn–Mn pairs at 3.11 Å, all at 4.57 Å, half at 5.61 Å, half at 5.73 Å and all at 5.77 Å)", "energy_meV_per_magnetic_atom": -0.9}, {"order": "parallel spins", "energy_meV_per_magnetic_atom": 0}, {"order": "spins opposed in none of the Mn–Mn pairs at 3.11 Å, none at 4.57 Å, all at 5.61 Å, all at 5.73 Å and none at 5.77 Å", "energy_meV_per_magnetic_atom": 1.3}, {"order": "spins opposed in half of the Mn–Mn pairs at 3.11 Å, all at 4.57 Å, 1/4 at 5.61 Å, 3/4 at 5.73 Å and half at 5.77 Å", "energy_meV_per_magnetic_atom": 38}, {"order": "spins opposed in all of the Mn–Mn pairs at 3.11 Å, all at 4.57 Å, all at 5.61 Å, none at 5.73 Å and none at 5.77 Å", "energy_meV_per_magnetic_atom": 75}]}, "ground_state": {"method": "r²SCAN", "program": "dft", "energy_above_hull_meV_per_atom": 110}, "notes_on_the_results": {"notes": ["By their coarse meshes of k-points, the list's energies can be several meV off.", "The magnetic order is undecided, since the lowest states are too close to rank with confidence. One of them has a net moment of 2.0 μB per formula unit, and the values are for another. Spins are parallel out to 3.11 Å, and opposed in all of the Mn–Mn pairs at 4.57 Å and in none at 4.91 Å. The spins form (110) layers 1.6 to 3.3 Å apart, two up and two down.", "This is the lowest state found from 16 collinear starts. The list's distances and energies, per Mn, are from rougher runs with fewer k-points, on the structure relaxed from parallel spins. With the full k-points, and relaxed only where that promised a gain, this state lies 0.9 meV per Mn below parallel spins. Relaxing this order promised next to no gain, so its structure is the one to which the parallel start relaxed. The gap depends on the order: in r²SCAN and on the same k-points, another state, with a net moment of 2.0 μB per formula unit, has a gap that is 0.28 eV narrower. The list leaves out further states, from +39 up.", "Without a U, the gap in r²SCAN of a compound with moments on an open d shell can be several times too narrow."]}}